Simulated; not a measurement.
{"formula": "La5Bi3Br", "space_group": "P6_3/mcm", "property": "plasma frequency and Fermi velocity", "method": {"name": "r²SCAN+rVV10", "program": "The DFT code and BoltzTraP2 26.3.1", "known_error": "In our tests on 28 metals, its plasma frequencies missed the measured ones by 13% in the median and were mostly too high, most of all in the magnets Fe and FeSn, at 1.7 and 2.6 times the measured."}, "notes": ["Those differ slightly, which adds to the error of any difference between the runs, and can by itself fail a check.", "BoltzTraP2 interpolated the bands from 1500 irreducible k-points. The sums over the Fermi surface are at 300 K, without spin–orbit coupling. The plasma frequency is Drude's, unscreened. All electrons are taken to have one mean free path λ, which isn't calculated. Correlations that make electrons heavier are left out.", "These are the figures of the magnetic order that is given, and can change much with that order."], "caution": "The crystal's structure or ground state is in some doubt; see the notes after the results.", "values": {"plasma_frequency_eV": 2.06, "rms_fermi_velocity_1e5_m_per_s": 3.21, "resistivity_times_mean_free_path_1e-16_ohm_m2": 41.0, "lowest_plasma_frequency_eV": 1.6, "highest_plasma_frequency_eV": 2.76, "resistivity_times_mean_free_path_along_best_axis_1e-16_ohm_m2": 24.6, "resistivity_times_mean_free_path_along_worst_axis_1e-16_ohm_m2": 61.5}, "structure": {"cell": {"a": 9.781, "c": 6.806}, "sites": [["La", "4d", "1/3", "2/3", 0], ["La", "6g", 0.2736, 0, 0.25], ["Bi", "6g", 0.6179, 0, 0.25], ["Br", "2b", 0, 0, 0]], "relaxed_in": "r²SCAN+rVV10", "starting_structure": "a measured one from the Crystallography Open Database"}, "ground_state": {"method": "r²SCAN+rVV10", "program": "dft", "energy_above_hull_meV_per_atom": 0, "magnetic_order": "antiferromagnetic", "kind_of_order_is_decided_in_this_method": false}, "notes_on_the_results": {"notes": ["The plasma frequency is 1.60 eV in the ab plane and 2.76 along c, with a root mean square of 2.06. On their own k-mesh, these sums have 0.49 states per eV and atom at the Fermi level.", "The resistivity times λ is 61.5 × 10⁻¹⁶ Ω m² in the ab plane and 24.6 along c, with a harmonic mean of 41.0.", "The remaining notes are on the crystal's structure and ground state.", "The magnetic order is undecided, since the lowest states are too close to rank with confidence. Only some starts reach its moments, and DFT often gives such a metal moments that the real one lacks, so this one's may not be real."]}, "run_times": {"this_property": ["r²SCAN+rVV10 single point with band energies, 8 runs (18 atoms, 200 k-points, spin-polarised): from 3.3 min (bands at 20 k-points) to 14 min (bands at 560 k-points) on 16 vCPUs (AMD EPYC), summing to 73 min.", "r²SCAN+rVV10 single point with band energies, 13 runs (18 atoms, 200 k-points, spin-polarised): from 1.7 min (bands at 20 k-points) to 7.5 min (bands at 500 k-points) on 16 vCPUs (AMD EPYC), summing to 74 min.", "BoltzTraP2, band interpolation and Boltzmann transport, 6 runs (18 atoms, 18 bands): from 4 s (20 irreducible k-points) to 31 s (1,500 irreducible k-points) on 4 vCPUs (Intel Xeon), summing to 57 s.", "Together these used 39 vCPU-hours."]}}